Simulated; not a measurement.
{"formula": "MgGeO3", "space_group": "R-3", "property": "band gap under pressure", "method": {"name": "r²SCAN, from cells of slightly less and more volume with the shape and atoms relaxed, at 0 K", "program": "dft", "known_error": "In our tests of r²SCAN on nine mostly stiff crystals without moments, the gap's dE/d ln V was on average 1.0 eV from the measured one and its dE/dP 7 meV per GPa, though a soft crystal's error per GPa can be many times that."}, "notes": ["The remaining notes are on the crystal's structure and ground state.", "The measured crystal that matches it was made under high pressure, and may be only metastable at normal pressure.", "A real form can lie above another if it is made at high pressure or temperature. DFT can also misrank two forms, as r²SCAN puts rutile above anatase, and hcp Co above bcc.", "The gap in r²SCAN is typically 20 to 30% too narrow, by our tests."], "caution": "The crystal's structure or ground state is in some doubt; see the notes after the results.", "values": {"gap_slope_with_pressure_meV_per_GPa": 53.5, "gap_slope_with_log_volume_eV": -9.96, "least_direct_gap_slope_with_log_volume_eV": -9.24, "hydrostatic_bulk_modulus_GPa": 186}, "measured": ["The measured bulk modulus is 187 GPa (quoted by Hunt et al., American Mineralogist, 2021).", "Crystals usually soften as they warm, so a modulus that is measured at room temperature tends to lie below the true one at 0 K.", "Measured: bulk modulus 187 GPa (ilmenite, cubic-anvil XRD).", "Measured: bulk modulus 187 GPa (ilmenite structure, isothermal, pressure derivative assumed 4, static compression).", "Measured: bulk modulus 187 GPa (ilmenite, powder, isothermal, K' assumed 4, cubic anvil press XRD)."], "structure": {"cell": {"a": 4.943, "c": 13.749}, "sites": [["Mg", "6c", 0, 0, 0.1415], ["Ge", "6c", 0, 0, 0.3463], ["O", "18f", 0.0175, 0.3759, 0.9227]], "relaxed_in": "r²SCAN", "starting_structure": "a measured one from the Crystallography Open Database"}, "ground_state": {"method": "r²SCAN", "program": "dft", "energy_above_hull_meV_per_atom": 9, "band_gap_eV": 4.86, "magnetic_order": "none"}, "notes_on_the_results": {"notes": ["With 2% less and more volume (steps of 0.02 in ln V), and the shape and atoms relaxed, the pressure changes by +3.89 and −3.56 GPa, which is a bulk modulus of 186 GPa. Each 1% of volume changes a by 0.28% and c by 0.44%.", "The r²SCAN gap changes by +201 meV when squeezed and by −198 meV when stretched, so dE/d ln V is −9.96 eV and dE/dP is 53.5 meV per GPa.", "The least direct gap changes by +186 meV when squeezed and by −184 meV when stretched, so its dE/d ln V is −9.24 eV and its dE/dP is 49.6 meV per GPa.", "The remaining notes are on the crystal's structure and ground state.", "The crystal lies 9 meV per atom above another structure of this formula, a measured one (COD 9000963) in space group C2/c."]}, "run_times": {"this_property": ["r²SCAN relaxation in a fixed cell, 5 runs (10 atoms, 432 k-points): from 3 s (1 step) to 30 s (6 steps) on 16 vCPUs (AMD EPYC), summing to 75 s.", "r²SCAN single point with band energies, 3 runs (10 atoms, bands at 42 k-points): from 6 s (100 k-points) to 6 s (98 k-points) on 4 vCPUs (AMD EPYC), summing to 18 s.", "Together these used 21 vCPU-minutes."]}}